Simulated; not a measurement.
{"formula": "C20H20Cl2CoN4O10", "space_group": "P-1", "property": "orbital make-up of the electronic states", "method": {"name": "r²SCAN+rVV10, with Löwdin's projections of the states", "program": "our DFT code", "known_error": "In our tests on 61 crystals, our DFT code and VASP agreed within 0.05 eV on a centre and 1 point on a share nine times in ten, but another choice of orbitals often changes a share by 10 to 60% of itself, and typically moves a centre by 0.1 eV, or by 0.3 for an early metal's d and 0.7 for a metal's p."}, "notes": ["Our DFT code projects the states on free atoms' orbitals, made orthogonal by Löwdin's method, and our own script averages over energy, so counts and shares are approximate.", "A shell's centre is the mean energy of the middle 80% of its filled states, over all its element's atoms, and its marks are the means around their 10% and 90% points. Its count includes its share of the bonds, so a formally empty shell has one too.", "Energies are from the valence-band top, and states are counted down to −12 eV. A shell may have gaps between its marks, so its centre is a mean and needn't be a level. Weight in a distant band can pull a mark far out, and the centre too.", "The shares of the highest filled and the lowest empty state are means over any states that are degenerate with them. Those within 0.3 eV can differ, since a flatter band nearby can outweigh that state.", "The rest of the states lies in shells that aren't named, such as most elements' outer s, or in no orbital, as between the atoms. Most metals' empty p shells aren't projected on, so their neighbours' counts and shares take in part of that weight.", "The remaining notes are on the crystal's structure and ground state.", "Without a U, the gap in r²SCAN+rVV10 of a compound with moments on an open d shell can be several times too narrow.", "r²SCAN+rVV10 can choose the wrong magnetic order, or give one to a crystal that really has none."], "caution": "Some of these results are doubtful; see the notes after them.", "structure": {"cell": {"a": 7.339, "b": 8.563, "c": 9.946, "alpha": 106.79, "beta": 94.82, "gamma": 107.31}, "sites": [["N", "2i", 0.0973, 0.7166, 0.2459], ["N", "2i", 0.1778, 0.191, 0.187], ["H", "2i", 0.0918, 0.0348, 0.3091], ["H", "2i", 0.129, 0.7957, 0.1142], ["H", "2i", 0.1251, 0.4904, 0.8969], ["H", "2i", 0.2014, 0.6512, 0.7298], ["H", "2i", 0.2543, 0.7718, 0.5875], ["H", "2i", 0.2597, 0.8472, 0.0021], ["H", "2i", 0.281, 0.3683, 0.0844], ["H", "2i", 0.3139, 0.9098, 0.4046], ["H", "2i", 0.3114, 0.2391, 0.5306], ["H", "2i", 0.4928, 0.4104, 0.7057], ["Co", "1a", 0, 0, 0], ["C", "2i", 0.0196, 0.5451, 0.4469], ["C", "2i", 0.0436, 0.4367, 0.7882], ["C", "2i", 0.0867, 0.5264, 0.6928], ["C", "2i", 0.1656, 0.7064, 0.4819], ["C", "2i", 0.1887, 0.1587, 0.3108], ["C", "2i", 0.1994, 0.7859, 0.3793], ["C", "2i", 0.2927, 0.3447, 0.1854], ["C", "2i", 0.3128, 0.2752, 0.435], ["C", "2i", 0.4213, 0.4683, 0.3047], ["C", "2i", 0.4339, 0.4355, 0.4345], ["O", "2i", 0.1319, 0.8326, 0.0257], ["O", "2i", 0.1872, 0.1117, 0.8697], ["O", "2i", 0.3701, 0.1073, 0.6863], ["O", "2i", 0.4026, 0.9493, 0.8415], ["O", "2i", 0.4728, 0.7433, 0.0722], ["Cl", "2i", 0.3746, 0.1062, 0.8313]], "relaxed_in": "r²SCAN+rVV10", "starting_structure": "a measured one from the Crystallography Open Database"}, "values": {"filled_shells": {"N 2p": {"electrons_per_atom": 3.4, "centre_eV": -4.9, "lower_mark_eV": -9.4, "upper_mark_eV": -2.1}, "H 1s": {"electrons_per_atom": 0.6, "centre_eV": -6.83, "lower_mark_eV": -10.0, "upper_mark_eV": -3.9}, "Co 3d": {"electrons_per_atom": 7.2, "centre_eV": -1.72, "lower_mark_eV": -5.1, "upper_mark_eV": -0.1}, "C 2p": {"electrons_per_atom": 2.6, "centre_eV": -5.58, "lower_mark_eV": -9.5, "upper_mark_eV": -2.1}, "O 2p": {"electrons_per_atom": 4.7, "centre_eV": -4.8, "lower_mark_eV": -9.2, "upper_mark_eV": -2.3}, "Cl 3p": {"electrons_per_atom": 1.4, "centre_eV": -9.28, "lower_mark_eV": -9.8, "upper_mark_eV": -7.3}}, "shares_within_0.3_eV_of_the_valence_band_top_percent": {"Co 3d": 93, "O 2p": 3, "C 2p": 2, "the rest": 1}, "shares_within_0.3_eV_of_the_conduction_band_bottom_percent": {"Co 3d": 49, "C 2p": 34, "N 2p": 11, "O 2p": 3, "the rest": 2}, "shares_of_the_highest_filled_state_percent": {"Co 3d": 92, "O 2p": 4, "C 2p": 3, "the rest": 1}, "shares_of_the_lowest_empty_state_percent": {"Co 3d": 49, "C 2p": 35, "N 2p": 11, "O 2p": 3, "the rest": 2}, "other_spins_edge_below_the_valence_band_top_eV": 0.39, "other_spins_edge_above_the_conduction_band_bottom_eV": 0.32, "top_and_bottom_have_opposite_spins": false}, "ground_state": {"method": "r²SCAN+rVV10", "program": "our DFT code", "energy_above_hull_meV_per_atom": 506, "magnetic_order": "ferromagnetic", "kind_of_order_is_decided_in_this_method": false}, "notes_on_the_results": {"notes": ["What a shell has below the lowest energy that is counted, as in the 2s bands of N, O and F, is left out, so its count can be short. That limit may run through a band here, so the marks and centres of H 1s may depend on it.", "The remaining notes are on the crystal's structure and ground state.", "The magnetic order is undecided, since the lowest states are too close to rank with confidence. The spins lie 7.3 Å or more apart and hardly couple, so they would be paramagnetic at all but the lowest temperatures."]}, "run_times": {"this_property": ["Our DFT code, r²SCAN+rVV10 single point with density of states (57 atoms, 48 k-points, 336-point k-mesh for the density of states, spin-polarised): 8.0 min on 16 vCPUs (AMD EPYC)."]}}